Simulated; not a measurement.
{"formula": "Sr2La3PaN6", "space_group": "C2/m", "property": "electric field gradients and quadrupole couplings", "method": {"name": "r²SCAN", "program": "dft", "known_error": "In our tests on 74 crystals, 83 quadrupole couplings of various elements lay typically 10% from the measured ones, and within 25% four times in five, though small ones can be far off."}, "notes": ["The gradients are for atoms at rest. Vzz is the tensor's principal value of largest size. A coupling is the size of eQVzz/h, for the isotope's tabulated quadrupole moment Q (Stone, IAEA, INDC(NDS)-0833, 2021). A site's number counts its element's sites in the structure's order. The gradients are calculated with harder PAW data than usual, which can change the gradients at elements other than Pa by about a tenth.", "Spin–orbit coupling is left out, which can move the gradients at and beside Pa. In our tests it moved some heavy elements' by next to nothing, and Bi's in Bi₂Se₃ by over half.", "The remaining notes are on the crystal's structure and ground state.", "Few compounds of Pa have been made, so a missing competing phase is likelier than usual.", "With spin–orbit coupling a gap in r²SCAN is usually too narrow, so it needn't be nearer the real one than the gap without."], "structure": {"cell": {"a": 6.443, "b": 11.178, "c": 6.384, "beta": 109.58}, "sites": [["Sr", "4g", 0, 0.167, 0], ["La", "2c", 0, 0, 0.5], ["La", "4h", 0, 0.3379, 0.5], ["Pa", "2b", 0, 0.5, 0], ["N", "4i", 0.2902, 0, 0.2494], ["N", "8j", 0.2229, 0.3573, 0.2424]], "relaxed_in": "r²SCAN", "starting_structure": "a calculated one from the Alexandria database"}, "values": {"sites": {"Sr": {"Vzz_1e21_V_per_m2": 2.93, "asymmetry": 0.22, "isotope": "87Sr", "quadrupole_coupling_size_MHz": 21.6, "highest_NQR_line_MHz": 3.59}, "La1": {"Vzz_1e21_V_per_m2": -23.3, "asymmetry": 0.75, "isotope": "139La", "quadrupole_coupling_size_MHz": 116, "highest_NQR_line_MHz": 23.3}, "La2": {"Vzz_1e21_V_per_m2": -12.5, "asymmetry": 0.67, "isotope": "139La", "quadrupole_coupling_size_MHz": 62.3, "highest_NQR_line_MHz": 12.7}, "Pa": {"Vzz_1e21_V_per_m2": -26.1, "asymmetry": 0.22, "Vzz_axis": "at 49° to its shortest bond (to N)"}, "N1": {"Vzz_1e21_V_per_m2": -0.7, "asymmetry": 0.51, "isotope": "14N", "quadrupole_coupling_size_MHz": 0.348, "highest_NQR_line_MHz": 0.306}, "N2": {"Vzz_1e21_V_per_m2": 0.43, "asymmetry": 0.37, "isotope": "14N", "quadrupole_coupling_size_MHz": 0.214, "highest_NQR_line_MHz": 0.18}}}, "ground_state": {"method": "r²SCAN", "program": "dft", "energy_above_hull_meV_per_atom": 13, "magnetic_order": "none"}, "notes_on_the_results": {"notes": ["The remaining notes are on the crystal's structure and ground state.", "At its size, the gap in r²SCAN is typically 20 to 40% too narrow, by our tests, and can be under half the real one."]}, "run_times": {"this_property": ["r²SCAN single point with electric field gradients (12 atoms, 192 k-points, 800 eV cutoff): 1.7 min on 4 vCPUs (Intel Xeon)."]}}